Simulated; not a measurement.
{"formula": "V2O3", "space_group": "C2/c", "property": "a calculation that gave no result", "of": {"calculation": "a slab", "settings": {"faces": 3, "most_electrons": 3000, "hybrid_electrons": 1200, "states": true, "thickness": 12, "hybrid": true}, "face": "(0 0 1)"}, "method": {"name": "a slab, for the crystal as relaxed in r²SCAN+U (U = 1 eV on V)", "program": "dft"}, "notes": ["The remaining notes are on the crystal's structure and ground state.", "In our tests on oxides, the gap in r²SCAN with a U missed measured ones by 0.5 eV on average, and was about as often too wide as too narrow.", "r²SCAN+U can choose the wrong magnetic order, or give one to a crystal that really has none."], "caution": "The crystal's structure or ground state is in some doubt; see the notes after the results.", "structure": {"cell": {"a": 8.631, "b": 5.074, "c": 5.545, "beta": 123.34}, "sites": [["V", "8f", 0.0955, 0.2469, 0.0482], ["O", "4e", 0, 0.0696, 0.25], ["O", "8f", 0.1527, 0.4, 0.7579]], "relaxed_in": "r²SCAN+U (U = 1 eV on V)", "starting_structure": "a measured one from the Crystallography Open Database"}, "ground_state": {"method": "r²SCAN+U", "program": "dft", "energy_above_hull_meV_per_atom": 0, "magnetic_order": "antiferromagnetic", "kind_of_order_is_decided_in_this_method": false}, "notes_on_the_results": {"notes": ["The slab of (0 0 1) gave no values. A run needed more time or memory than it was given.", "The remaining notes are on the crystal's structure and ground state.", "The magnetic order is undecided, since the states that were compared may fill their orbitals differently.", "Against the structure on which the magnetic orders were first compared, the lowest one's relaxation strains the crystal by up to 2.5% and shifts atoms by up to 0.07 Å."]}, "run_times": {"this_calculation": ["The learned potential PET-OMat, first guess at the structure, which DFT may not use (20 atoms): 10 s on 4 vCPUs (Intel Xeon).", "The learned potential PET-OMat, screening and relaxations of candidate slabs, 4 runs: from 50 s (at most 96 atoms, 1 face) to 7.7 min (at most 200 atoms, 7 faces) on 16 vCPUs, summing to 12 min.", "r²SCAN+U relaxation in a fixed cell, with its SCF unconverged, 3 runs (spin-polarised, cell with vacuum): from 6.5 min (40 atoms, 20 k-points) to 24 min (60 atoms, 15 k-points, 2 steps) on 16 vCPUs (AMD EPYC), summing to 42 min.", "r²SCAN+U relaxation in a fixed cell, 2 runs (spin-polarised, cell with vacuum): 16 min (40 atoms, 20 k-points, 7 steps) and 1.9 h (60 atoms, 12 k-points, 9 steps) on 32 vCPUs (AMD EPYC).", "r²SCAN+U relaxation in a fixed cell, 3 runs (spin-polarised): from 5.4 min (20 atoms, 180 k-points, 4 steps) to 20 min (60 atoms, 20 k-points, cell with vacuum, 5 steps) on 16 vCPUs (AMD EPYC), summing to 34 min.", "r²SCAN+U single point, 6 runs (spin-polarised): from 31 s (20 atoms, 160 k-points) to 7.8 min (60 atoms, 36 k-points, cell with vacuum) on 16 vCPUs, summing to 23 min.", "r²SCAN+U relaxation in a fixed cell, unfinished (60 atoms, 15 k-points, spin-polarised, cell with vacuum): 5.0 h on 32 vCPUs (AMD EPYC).", "r²SCAN+U single point with band energies, 2 runs (spin-polarised): 47 s (20 atoms, 96 k-points, bands at 1 k-point) and 17 min (60 atoms, 36 k-points, bands at 38 k-points, cell with vacuum) on 16 vCPUs (AMD EPYC).", "r²SCAN+U single point with band energies (20 atoms, 32 k-points, bands at 1 k-point, spin-polarised): 40 s on 4 vCPUs (AMD EPYC).", "HSE06 single point with band energies (20 atoms, 32 k-points, bands at 4 k-points, spin-polarised): 5.5 min on 16 vCPUs (Intel Xeon).", "HSE06 single point (40 atoms, 12 k-points, spin-polarised, cell with vacuum): 81 min on 16 vCPUs (AMD EPYC).", "Together these used 287 vCPU-hours."]}}